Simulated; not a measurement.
{"formula": "LaCuOTe", "space_group": "P4/nmm", "property": "vacancy", "of": {"defect": "Te vacancy", "charge": 0}, "method": {"name": "r²SCAN supercell, relaxed in a fixed cell", "program": "dft", "known_error": "In 25 pure metals the vacancy's energy was 0.3 eV from the measured one on average and up to 1.1 eV off, and five vacancies other than O's in compounds with a gap were 0.2 to 1.1 eV too low; no alloy or metallic compound was checked, and of magnetic compounds only two oxides, whose O vacancies were 0.3 and 0.9 eV too high."}, "notes": ["It is in a supercell of 64 atoms that repeats every 11.8 Å.", "In the compound the chemical potential of Te is at most its element's, and wherever it is lower, the vacancy costs less by as much.", "Only the neutral defect was calculated, though in a crystal with a gap a charged one may cost less.", "The values leave out spin–orbit coupling.", "The remaining notes are on the crystal's structure and ground state.", "r²SCAN puts Cu's and Ag's filled d levels too high, so such a compound's gap is typically 0.6 to 1.1 eV too narrow, and can close.", "With spin–orbit coupling a gap in r²SCAN is usually too narrow, so it needn't be nearer the real one than the gap without."], "structure": {"origin_choice": 2, "cell": {"a": 4.178, "c": 9.376}, "sites": [["La", "2c", 0.25, 0.25, 0.3737], ["Cu", "2a", 0.75, 0.25, 0], ["O", "2b", 0.75, 0.25, 0.5], ["Te", "2c", 0.25, 0.25, 0.8266]], "relaxed_in": "r²SCAN", "starting_structure": "a calculated one from the Materials Project"}, "values": {"formation_energy_with_its_atom_put_in_its_element_eV": 2.45, "the_same_with_no_atom_moved_eV": 3.42, "element_as": "trigonal Te (space group P3_121)", "change_of_net_moment_muB": 0.0}, "ground_state": {"method": "r²SCAN", "program": "dft", "energy_above_hull_meV_per_atom": 9, "magnetic_order": "none"}, "notes_on_the_results": {"notes": ["Relaxing moves the nearest atoms: 4 Cu by 0.49 Å inwards. The distances that shorten by 0.4 Å or more, to under 3.6 Å, are 4 Cu–Cu from 2.95 to 2.41 Å and 2 Cu–Cu from 4.18 to 3.41 Å.", "The crystal's gap in r²SCAN is 1.48 eV, and the vacancy leaves no level deep in it, and no free electrons or holes. Its filled levels lie in the valence band or near it, so any electrons that it frees lie that low, which doesn't rule out a deep donor.", "A learned potential (PET-OMat) gave DFT its first guess, and found no other low minimum by pushing the atoms around this vacancy. From the undistorted crystal, DFT reached the same energy."]}, "run_times": {"this_property": ["The learned potential PET-OMat, relaxations of a supercell with a vacancy (63 atoms, 1 defect position): 43 s on 16 vCPUs (Intel Xeon).", "r²SCAN relaxation in a fixed cell, 3 runs (9 k-points): from 31 s (64 atoms, 5 steps) to 43 s (63 atoms, 5 steps) on 16 vCPUs (AMD EPYC), summing to 1.8 min.", "r²SCAN single point, 5 runs (63 atoms): from 21 s to 57 s (both of those: 9 k-points, spin-polarised) on 16 vCPUs, summing to 3.1 min.", "r²SCAN single point, 2 runs: 9 s (8 atoms, 72 k-points) and 70 s (63 atoms, 9 k-points) on 4 vCPUs (AMD EPYC).", "r²SCAN single point (8 atoms, 128 k-points): 7 s on 4 vCPUs (Intel Xeon).", "Together these used 95 vCPU-minutes.", "Its runs, timed or not, include those on the perfect crystal, but not any shared ones behind its element's energy."]}}